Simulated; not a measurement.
{"formula": "GeS2", "space_group": "P2_1/c", "property": "point defect", "of": {"defect": "O on S's site", "site": ["S", "4e", 0.0731, 0.1691, 0.5998]}, "method": {"name": "r²SCAN+rVV10 supercell at one k-point, searched from several starting structures in PBEsol, corrected for its size, and set against HSE06's band edges", "program": "VASP 6.6.1, with our DFT code for the band edges and the permittivity, and pydefect 0.10.1 for the correction", "known_error": "This sort of defect wasn't checked systematically, but donors' levels deeper than 0.1 eV were 0.4 eV from measured ones on average, and anion vacancies' 0.6 eV; formation energies were 0.5 eV off for Schottky and Frenkel pairs, nearly all in halides, and a like calculation of neutral oxygen vacancies was 0.8 eV off."}, "notes": ["An electron that might trap itself beside it wasn't sought. Only the nearest neighbours are listed, so longer bonds may be left out.", "The remaining notes are on the crystal's structure and ground state.", "A real form can lie above another if it is made at high pressure or temperature. DFT can also misrank two forms, as r²SCAN puts rutile above anatase, and hcp Co above bcc.", "The gap in r²SCAN+rVV10 is typically 20 to 30% too narrow, by our tests."], "caution": "Some of these results are doubtful; see the notes after them.", "structure": {"cell": {"a": 6.719, "b": 16.122, "c": 11.445, "beta": 90.79}, "sites": [["Ge", "4e", 0.1576, 0.1527, 0.279], ["Ge", "4e", 0.1734, 0.6925, 0.7761], ["Ge", "4e", 0.329, 0.1516, 0.7208], ["Ge", "4e", 0.3399, 0.5026, 0.7045], ["S", "4e", 0.0731, 0.1691, 0.5998], ["S", "4e", 0.1686, 0.6772, 0.2133], ["S", "4e", 0.1763, 0.6091, 0.622], ["S", "4e", 0.2213, 0.0364, 0.3779], ["S", "4e", 0.2727, 0.1129, 0.1053], ["S", "4e", 0.3293, 0.2442, 0.8633], ["S", "4e", 0.3332, 0.0257, 0.8006], ["S", "4e", 0.4202, 0.6677, 0.9019]], "relaxed_in": "r²SCAN+rVV10", "starting_structure": "a measured one from the Crystallography Open Database"}, "values": {"stable_charges": null, "transition_levels": null, "formation_energy_with_fermi_level_at_valence_band_top_eV": null, "formation_energy_with_fermi_level_in_mid_gap_eV": null}, "ground_state": {"method": "r²SCAN+rVV10", "program": "our DFT code", "energy_above_hull_meV_per_atom": 8, "magnetic_order": "none"}, "notes_on_the_results": {"notes": ["Charges from +2 to −2 were calculated, in a supercell of 96 atoms whose images lie 13.2 Å apart. There, at one mean-value k-point, away from Γ, VASP relaxed 18 defect structures with PBEsol, and then, with r²SCAN+rVV10, the best at each charge that the defect held. A relaxation stops, often at its first step in the second functional, once it is predicted to gain under 4 meV more in the first or 8 meV in the second, and that gain is counted. One that runs out of steps may have up to 50 meV left. The size correction (after Kumagai and Oba) uses a static permittivity of 4.2 to 8.0 by axis. Of three sites it is on the one that is lowest at a charge of 0, by 0.01 and 0.21 eV in PBEsol. Its other charges were started only there, and on another site its levels may differ. Of the eight sites that S has, only three were calculated.", "The band edges are HSE06's, by our DFT code, 3.5 eV apart. Aligned by the mean electrostatic potential, HSE06's valence-band top lies 0.42 eV below r²SCAN+rVV10's, and its conduction-band bottom 0.30 eV above r²SCAN+rVV10's, whose gap is 2.75 eV with the supercell's settings. Unless it is said below, a deep level stays put while those edges move, so its depth changes by that edge's shift.", "The defect's levels aren't settled, since at a charge of −2 the whole cell rearranged. Started from the same rearrangement, the perfect supercell gains nothing that matters in PBEsol, so the rearrangement is the defect's own, and reaches too far for this cell.", "The study goes on without counting those runs of the defect, so none of the numbers below is settled. As the Fermi level rises through the gap, the defect's charge goes from +1 to 0, then −2. (+1/0) lies 0.09 eV above the valence-band top and 3.38 eV below the conduction-band bottom: its hole traps itself on a pair of S that were 3.75 Å apart. That comes from the closed shell's own orbital, counted from the band edge, which avoids the self-interaction that spreads such a carrier. This level moves with that edge, so HSE06's shift is no part of its depth. This study doesn't try the perfect crystal, which may trap a hole as deeply by itself. (0/−2) lies 3.29 eV above the valence-band top and 0.18 eV below the conduction-band bottom. It takes more than one electron at once (negative U), and there the charge −1 lies 0.38 eV higher.", "At a charge of 0, it has 2 Ge at 1.81 Å, where S had 2 Ge at 2.22 Å, and lies 0.5 Å off the site. At a charge of −2, it has 2 Ge at 1.80 Å, where S had 2 Ge at 2.22 Å, and lies 0.6 Å off the site, and 2 S atoms have moved 0.8 to 0.9 Å off their sites. At a charge of +1 the defect has the trapped hole. It is shared by two S, which close from 3.75 to 3.36 Å and hold 43% and 39% of its orbital.", "Formation energy, not settled: 0.51 eV with the Fermi level in mid-gap (0.42 eV at the valence-band top and 0.14 eV at the conduction-band bottom), under the conditions of growth that favour the defect most, with chemical potentials, counted from the elements at 0 K, of −2.85 eV for O and −0.59 eV for S, in equilibrium with solid GeO₂ from the Materials Project.", "At a charge of −2 the defect can capture a hole from the valence-band top, which frees 2.91 eV. Its luminescence isn't settled, since its levels aren't, so these numbers are only for information. The atoms then move, by 11.3 amu^½ Å in mass-weighted distance, and give 0.75 eV to phonons, so the emission peaks at 2.15 eV. Of that relaxation, 0.07 eV is the correction for the cell's size, mostly for the ions' polarisation beyond it. The motion and its forces are only those within the cell. By the forces that set off that motion, the phonons' mean energy is 26 meV, and so the Huang–Rhys factor is 29. That makes the band 0.33 eV wide at half its height in the cold, and 0.48 eV at 300 K. The two states' parabolas cross 1.5 eV up, which is the classical barrier to capture without light. Any error in HSE06's gap passes into these energies. This capture is at the level (−1/−2), 2.91 eV above the valence-band top and 0.56 eV below the conduction-band bottom. That isn't among the levels above, since the state at a charge of −1 misses being stable by 0.38 eV where it comes nearest. In that state, with one unpaired electron and 70% of the atoms' spin on one Ge and three S, it has 2 Ge at 1.81 Å, where S had 2 Ge at 2.22 Å, and lies 0.6 Å off the site.", "At a charge of −2 at least one starting structure didn't settle, or rearranged the whole cell, and is left out. That near the conduction-band bottom, and at so high a charge, (0/−2) may not lie in the gap at all, given the error of the correction for the cell's size.", "These further numbers aren't settled. Another state at a charge of −2 isn't counted, since the whole cell rearranged. If it is counted, then by r²SCAN+rVV10's own states, at +2, +1, 0, −1 and −2, without the trapped one, (0/−2) lies 0.39 eV below the conduction-band bottom.", "The remaining notes are on the crystal's structure and ground state.", "The crystal lies 8 meV per atom above another structure of this formula, a measured one (COD 1528803) in space group I-42d, whose strongest bonds, judged by their lengths, form a three-dimensional network."]}, "run_times": {"this_property": ["Our DFT code, r²SCAN single point, 2 runs (48 atoms): 10 s (8 k-points) and 20 s (36 k-points) on 16 vCPUs (AMD EPYC).", "Our DFT code, r²SCAN single point with band energies, 3 runs (48 atoms): from 15 s (8 k-points, bands at 15 k-points) to 27 s (8 k-points, bands at 37 k-points) on 16 vCPUs (AMD EPYC), summing to 63 s.", "Our DFT code, HSE06 single point with band energies (48 atoms, 4 k-points, bands at 2 k-points): 3.3 min on 32 vCPUs (AMD EPYC).", "Our DFT code, r²SCAN DFPT Γ-point phonons, permittivity and Born charges with their ground state (48 atoms, 16 k-points, 16-point k-mesh for the density and further k-points of its own for the field's response): 8.4 min on 16 vCPUs (AMD EPYC).", "pydefect, finite-size charge corrections, 28 runs: 2 to 6 s each on 4 vCPUs (Intel Xeon), summing to 80 s.", "Its runs, timed or not, include those on the perfect crystal, and any on an element, but not those behind its hull of competing phases."]}}